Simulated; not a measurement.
{"formula": "Cs2Cu(SeO4)2·4H2O", "space_group": "P2_1/c", "property": "relaxed structure and formation energy", "method": {"name": "r²SCAN", "program": "dft", "known_error": "On oxides and halides in our tests, it missed measured formation enthalpies by 0.07 eV per atom and volumes by 1% on average. Its competing phases and elements may have used any of our builds. Put on one zero, their energies agreed within 0.13 meV per atom in nine of ten, but about one magnetic run in fifty ended in another state."}, "notes": ["The hull is built from a list of measured and predicted phases of these elements, in the same method. Most of those were relaxed by a learned potential and then loosely by DFT, which in a few left the potential's cell as it was.", "In our tests the cohesive energies of 22 transition metals missed by 0.4 eV per atom on average, and a compound carries its elements' errors in proportion.", "The formation energy leaves out zero-point energy, which matters with so much hydrogen.", "A label such as H1 counts that element's sites, in the structure's order.", "Our list of phases has no other structure of this formula, so none was compared.", "r²SCAN can choose the wrong magnetic order, or give one to a crystal that really has none."], "caution": "Some of these results are doubtful; see the notes after them.", "values": {"formation_energy_eV_per_atom": -1.125, "energy_above_hull_meV_per_atom": 0, "cohesive_energy_eV_per_atom": 3.65, "band_gap_eV": 1.76, "gap_is_direct": true, "least_direct_gap_eV": 1.76, "density_g_per_cm3": 3.42, "volume_Å3_per_atom": 13.37, "magnetic_order": "ferromagnetic", "kind_of_order_is_decided_in_this_method": false, "net_moment_μB_per_formula_unit": 1.0, "dimensions_of_bonding": 3, "is_polar": false, "nearest_neighbours_Å": {"H–O": 0.98, "Se–O": 1.64, "Cu–O": 1.96, "Cs–O": 3.19}, "neighbours": {"Cs": "11 O at 3.19 to 3.58 Å [1 more O at 3.88 Å]", "Cu": "6 O (2 at 1.96, 2 at 1.97 and 2 at 2.46 Å) [CuO₆ octahedron, uneven bonds, angles 86 to 94°]", "H1 and H4": "1 O at 0.98 Å, facing 1 O at 1.79 to 1.80 Å (O–H···O 172°)", "H2 and H3": "1 O at 0.99 Å, facing 1 O at 1.69 to 1.70 Å (O–H···O 162 to 173°)", "Se": "4 O (2 at 1.64, 1 at 1.65 and 1 at 1.67 Å) [SeO₄ tetrahedron]", "O1": "1 Se at 1.67 Å, 1 Cu at 1.97 Å (Se–O–Cu 130°) and 2 Cs at 3.34 and 3.44 Å", "O2": "1 Se at 1.65 Å and 1 Cs at 3.19 Å", "O3": "2 H at 0.98 Å (105° apart), 1 Cu at 2.46 Å and 2 Cs at 3.23 and 3.28 Å", "O4": "2 H at 0.99 Å (108° apart), 1 Cu at 1.96 Å and 2 Cs at 3.53 and 3.58 Å", "O5 and O6": "1 Se at 1.64 Å and 2 Cs at 3.20 to 3.32 Å"}, "shortest_distances_of_other_pairs_Å": {"Cs–Se": 3.97}, "lowest_mixture_of_other_formulas": [{"formula": "CuSeO4·5H2O", "space_group": "P-1", "share_of_atoms": 0.56, "formation_energy_eV_per_atom": -0.954, "structure_is_from": "the Materials Project"}, {"formula": "Cs3(HSeO4)(SeO4)", "space_group": "P2_1/m", "share_of_atoms": 0.373, "formation_energy_eV_per_atom": -1.389, "structure_is_from": "the Materials Project"}, {"formula": "H2O", "space_group": "Cmc2_1", "share_of_atoms": 0.04, "formation_energy_eV_per_atom": -1.045, "structure_is_from": "the Materials Project"}, {"formula": "CuO", "space_group": "C2/c", "share_of_atoms": 0.027, "formation_energy_eV_per_atom": -0.771, "structure_is_from": "the Materials Project"}], "energy_above_that_mixture_meV_per_atom": -10}, "structure": {"cell": {"a": 7.483, "b": 7.944, "c": 11.983, "beta": 110.22}, "sites": [["Cs", "4e", 0.2885, 0.1196, 0.7435], ["Cu", "2a", 0, 0, 0], ["H", "4e", 0.1681, 0.1474, 0.4338], ["H", "4e", 0.1845, 0.549, 0.7192], ["H", "4e", 0.2646, 0.6603, 0.6347], ["H", "4e", 0.3204, 0.2315, 0.015], ["Se", "4e", 0.2643, 0.7133, 0.9308], ["O", "4e", 0.1019, 0.633, 0.3971], ["O", "4e", 0.1582, 0.5462, 0.8542], ["O", "4e", 0.184, 0.2412, 0.9705], ["O", "4e", 0.2157, 0.5477, 0.6452], ["O", "4e", 0.3391, 0.6743, 0.0744], ["O", "4e", 0.4372, 0.7257, 0.3858]], "relaxed_in": "r²SCAN", "before_relaxation": {"source": "a measured one from the Crystallography Open Database", "space_group": "P2_1/c", "cell": {"a": 7.427, "b": 7.878, "c": 12.003, "beta": 110.12}, "sites": [["Cs", "4e", 0.288, 0.1157, 0.7428], ["Cu", "2a", 0, 0, 0], ["H", "4e", 0.166, 0.18, 0.437], ["H", "4e", 0.196, 0.55, 0.704], ["H", "4e", 0.256, 0.644, 0.631], ["H", "4e", 0.277, 0.227, 0.003], ["Se", "4e", 0.2661, 0.7094, 0.9308], ["O", "4e", 0.1024, 0.6381, 0.3978], ["O", "4e", 0.1592, 0.541, 0.8562], ["O", "4e", 0.1821, 0.233, 0.9703], ["O", "4e", 0.2167, 0.5482, 0.6458], ["O", "4e", 0.3446, 0.672, 0.0737], ["O", "4e", 0.4366, 0.7286, 0.3833]]}}, "measured": ["Measured at an unlisted temperature: a = 7.427 Å, b = 7.878 Å, c = 12.003 Å and β = 110.12° (Fleck and Giester, Journal of Alloys and Compounds 351, 77, 2003; COD 1531423). The relaxed volume is 1.4% larger. In the measured cell, the relaxed fractional coordinates put every atom but H within 0.07 Å of its measured place, and every H within 0.31 Å. A measured place of H is often rough, above all where it was found with X-rays, which hardly see H and put it too near the atom that it is bonded to."], "notes_on_the_results": {"notes": ["DFT reaches this structure both by itself and after a learned potential has taken the relaxation's first steps. No distortion of lower symmetry was looked for, except any that an order of spins or orbitals brings, so the crystal may be unstable against one.", "Through its 6 O, Cu shares corners with 2 Se. Through its 4 O, Se shares a corner with 1 Cu. That count leaves out Cs.", "The formation energy is relative to bcc Cs, fcc Cu, H₂ molecules, trigonal Se and O₂ molecules.", "The relaxed crystal is itself among the listed phases, one from the Materials Project, and the Materials Project or the COD lists a sample in its space group.", "The magnetic order is undecided, since the lowest states are too close to rank with confidence. The spins lie 7.2 Å or more apart and hardly couple, so they would be paramagnetic at all but the lowest temperatures.", "The band gap is direct, at Γ. Both edges of the gap belong to the minority spin.", "Without a U, the gap in r²SCAN of a compound with moments on an open d shell can be several times too narrow."]}, "run_times": {"relaxation_and_ground_state": ["The learned potential PET-MAD, first guess at the structure, which DFT may not use (50 atoms): 18 s on 4 vCPUs (AMD EPYC).", "r²SCAN single point, 14 runs (spin-polarised): from 8 s (50 atoms, 12 k-points, light settings) to 2.0 min (100 atoms, 40 k-points) on 16 vCPUs (AMD EPYC), summing to 7.2 min.", "r²SCAN single point (50 atoms, 12 k-points, light settings): 16 s on 4 vCPUs (AMD EPYC).", "r²SCAN relaxation, 2 runs (50 atoms, 12 k-points, spin-polarised): 31 s (6 steps) and 36 s (7 steps) on 16 vCPUs (AMD EPYC).", "r²SCAN single point with band energies, 2 runs (50 atoms, 80 k-points, spin-polarised): 61 s (bands at 16 k-points) and 89 s (bands at 68 k-points) on 16 vCPUs (AMD EPYC).", "Together these used 2.9 vCPU-hours."]}}